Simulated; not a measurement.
{"formula": "YGaIrO6", "space_group": "P-31c", "property": "effective masses", "method": {"name": "r²SCAN without spin–orbit coupling or phonons, as the bare bands' conductivity masses, averaged over each edge's carriers at 300 K", "program": "The DFT code and BoltzTraP2 26.3.1", "known_error": "We have no test on magnets, whose masses depend strongly on the functional."}, "notes": ["A carrier's mass is the harmonic mean over directions.", "The distance to the next band is the least at one k-point, among the states within 0.1 eV of the edge.", "The masses are averaged over magnetic domains.", "Spin–orbit coupling on its heavy atoms can change the masses markedly.", "The moments are held in their order, which a real crystal may have lost at 300 K. Another order, even of nearly the same energy, can halve or double a heavy mass.", "The remaining notes are on the crystal's structure and ground state.", "The magnetic orders were compared without spin–orbit coupling, which is strong on Ir, and can change which is lowest.", "r²SCAN can choose the wrong magnetic order, or give one to a crystal that really has none."], "caution": "Some of these results are doubtful; see the notes after them.", "structure": {"cell": {"a": 5.103, "c": 9.691}, "sites": [["Y", "2b", 0, 0, 0], ["Ga", "2c", "1/3", "2/3", 0.25], ["Ir", "2d", "2/3", "1/3", 0.25], ["O", "12i", 0.0074, 0.364, 0.6407]], "relaxed_in": "r²SCAN", "starting_structure": "a calculated one from the Alexandria database"}, "values": {"electron_mass_mₑ": 2.0, "electron_masses_by_direction_mₑ": {"in the ab plane": 1.6, "along c": 5.1}, "electron_density_of_states_mass_mₑ": 3.4, "effective_density_of_conduction_states_at_300_K_per_cm3": 1.6e+20, "distance_to_the_next_conduction_band_of_its_spin_eV": 0.0, "hole_mass_mₑ": 2.6, "hole_masses_by_direction_mₑ": {"in the ab plane": 2.5, "along c": 2.9}, "hole_density_of_states_mass_mₑ": 4.2, "effective_density_of_valence_states_at_300_K_per_cm3": 2.1e+20, "distance_to_the_next_valence_band_of_its_spin_eV": 0.05}, "ground_state": {"method": "r²SCAN", "program": "dft", "energy_above_hull_meV_per_atom": 34, "magnetic_order": "antiferromagnetic", "kind_of_order_is_decided_in_this_method": false}, "notes_on_the_results": {"notes": ["The gap of these bands, 0.54 eV, is well under HSE06's, 1.72, but HSE06 can overstate the gaps of such compounds, so either may be the nearer.", "The real crystal may be a metal, without these band edges.", "The magnetic cell is twice as large as the crystal's primitive cell. That folds the bands, so the next band can be the same one, brought from another wavevector.", "The remaining notes are on the crystal's structure and ground state.", "The magnetic order is undecided, since the states that were compared may fill their orbitals differently.", "Without a U, the gap in r²SCAN of a compound with moments on an open d shell can be several times too narrow."]}, "run_times": {"this_property": ["r²SCAN single point with band energies, 6 runs (36 atoms, 90 k-points, spin-polarised): from 29 s (bands at 1 k-point) to 2.7 min (bands at 320 k-points) on 16 vCPUs (AMD EPYC), summing to 10 min.", "BoltzTraP2, band interpolation and Boltzmann transport (36 atoms, 24 bands, 542 irreducible k-points): 12 s on 4 vCPUs (AMD EPYC).", "Together these used 2.7 vCPU-hours."]}}